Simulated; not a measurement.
{"formula": "Ti2PdCu2", "space_group": "P4/nmm", "property": "relaxed structure and formation energy", "method": {"name": "r²SCAN", "program": "dft", "known_error": "On alloys and other crystals with few anions or none in our tests, it missed measured formation enthalpies by 0.05 eV per atom and volumes by 1.5% on average. Its competing phases and elements may have used any of our builds. Put on one zero, their energies agreed within 0.13 meV per atom in nine of ten, but about one magnetic run in fifty ended in another state."}, "notes": ["A learned potential took the relaxation's first steps, and DFT finished it. No distortion of lower symmetry was looked for, except any that an order of spins or orbitals brings, so the crystal may be unstable against one.", "The hull is built from a list of measured and predicted phases of these elements, in the same method. Most of those were relaxed by a learned potential and then loosely by DFT, which in a few left the potential's cell as it was.", "In our tests the cohesive energies of 22 transition metals missed by 0.4 eV per atom on average, and a compound carries its elements' errors in proportion.", "The states at the Fermi level are averaged over about 0.1 eV.", "A label such as Ti1 counts that element's sites, in the structure's order.", "The formation energy is relative to ω-Ti (lower in r²SCAN than its usual form), fcc Pd (ferromagnetic in r²SCAN, unlike the real metal; the moments lower that metal by about 10 meV per Pd atom) and fcc Cu.", "Our list of phases has no other structure of this formula, so none was compared."], "values": {"formation_energy_eV_per_atom": -0.317, "energy_above_hull_meV_per_atom": 14, "cohesive_energy_eV_per_atom": 4.57, "band_gap_eV": 0.0, "states_at_fermi_level_per_eV_per_atom": 0.41, "unenhanced_sommerfeld_coefficient_mJ_per_K2_per_mol_of_atoms": 0.96, "density_g_per_cm3": 7.71, "volume_Å3_per_atom": 14.18, "magnetic_order": "none", "dimensions_of_bonding": 3, "is_polar": false, "nearest_neighbours_Å": {"Cu–Cu": 2.55, "Ti–Cu": 2.61, "Ti–Pd": 2.62}, "neighbours": {"Ti1": "5 Cu (4 at 2.63 and 1 at 3.02 Å), 1 Pd at 2.80 Å and 8 Ti (4 at 2.80 and 4 at 3.19 Å)", "Ti2": "6 Cu (1 at 2.61, 4 at 2.66 and 1 at 2.79 Å), 4 Pd at 2.62 Å and 4 Ti at 3.19 Å", "Pd": "5 Ti (4 at 2.62 and 1 at 2.80 Å) and 5 Cu (4 at 2.68 and 1 at 2.75 Å)", "Cu1": "4 Cu at 2.55 Å, 5 Ti (1 at 2.61 and 4 at 2.66 Å) and 1 Pd at 2.75 Å", "Cu2": "6 Ti (4 at 2.63, 1 at 2.79 and 1 at 3.02 Å) and 4 Pd at 2.68 Å"}, "shortest_distances_of_other_pairs_Å": {"Pd–Pd": 3.19}, "lowest_mixture_of_other_formulas": [{"formula": "TiPdCu", "space_group": "Pnma", "share_of_atoms": 0.6, "formation_energy_eV_per_atom": -0.456, "structure_is_by_analogy": true}, {"formula": "TiCu", "space_group": "P4/nmm", "share_of_atoms": 0.4, "formation_energy_eV_per_atom": -0.143, "structure_is_from": "the Materials Project"}], "energy_above_that_mixture_meV_per_atom": 14}, "structure": {"origin_choice": 2, "cell": {"a": 3.188, "c": 13.959}, "sites": [["Ti", "2c", 0.25, 0.25, 0.0597], ["Ti", "2c", 0.25, 0.25, 0.6439], ["Pd", "2c", 0.25, 0.25, 0.26], ["Cu", "2c", 0.25, 0.25, 0.4571], ["Cu", "2c", 0.25, 0.25, 0.8436]], "relaxed_in": "r²SCAN", "before_relaxation": {"source": "a calculated one, made by putting other elements into a structure from the Materials Project or the Crystallography Open Database and relaxing it with the learned potential PET-OMat", "space_group": "P4/nmm", "origin_choice": 2, "cell": {"a": 3.215, "c": 14.008}, "sites": [["Ti", "2c", 0.25, 0.25, 0.0598], ["Ti", "2c", 0.25, 0.25, 0.6443], ["Pd", "2c", 0.25, 0.25, 0.2602], ["Cu", "2c", 0.25, 0.25, 0.4567], ["Cu", "2c", 0.25, 0.25, 0.8443]]}}, "notes_on_the_results": {"notes": ["No lower state came from starting with parallel or opposed spins."]}, "run_times": {"relaxation_and_ground_state": ["The learned potential PET-MAD, first guess at the structure, which DFT may not use (10 atoms): 14 s on 4 vCPUs (AMD EPYC).", "r²SCAN single point, 10 runs: from 9 s (10 atoms, 256 k-points, spin-polarised, light settings) to 57 s (20 atoms, 128 k-points, spin-polarised, light settings) on 4 vCPUs, summing to 3.8 min.", "r²SCAN relaxation (10 atoms, 256 k-points, 5 steps): 33 s on 4 vCPUs (Intel Xeon Platinum 8488C).", "r²SCAN single point with band energies (10 atoms, 288 k-points, bands at 169 k-points): 22 s on 4 vCPUs (AMD EPYC 9R45).", "Together these used 20 vCPU-minutes."]}}